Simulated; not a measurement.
{"formula": "LiPbBiCl6", "space_group": "P-31c", "property": "relaxed structure and formation energy", "method": {"name": "r²SCAN+rVV10", "program": "dft"}, "notes": ["A learned potential took the relaxation's first steps, and DFT finished it. No distortion of lower symmetry was looked for, except any that an order of spins or orbitals brings, so the crystal may be unstable against one.", "The values with spin–orbit coupling rest on a further run, with no atom moved. All the others leave it out. In our tests on four compounds of Pb, formation energies lay 0.12 eV per atom below measured enthalpies on average without the coupling, and 0.03 below with it.", "The hull is built from a list of measured and predicted phases of these elements, in the same method. Most of those were relaxed by a learned potential and then loosely by DFT, which in a few left the potential's cell as it was.", "Without spin–orbit coupling, which lowers free atoms of Tl, Pb, Bi and Po, the cohesive energy is too high.", "The formation energy is relative to bcc Li, fcc Pb, rhombohedral Bi and Cl₂ molecules.", "Our list of phases has no other structure of this formula, so none was compared.", "Without spin–orbit coupling, the gap in r²SCAN+rVV10 of a compound of Pb, Bi or Po can be far wider than the real one, as it is in PbTe and Bi₂Te₃.", "With spin–orbit coupling a gap in r²SCAN+rVV10 is usually too narrow, so it needn't be nearer the real one than the gap without."], "values": {"formation_energy_eV_per_atom": -1.482, "energy_above_hull_meV_per_atom": 25, "cohesive_energy_eV_per_atom": 3.16, "band_gap_eV": 3.44, "gap_is_direct": true, "least_direct_gap_eV": 3.44, "density_g_per_cm3": 4.32, "volume_Å3_per_atom": 27.13, "magnetic_order": "none", "formation_energy_with_spin_orbit_eV_per_atom": -1.397, "band_gap_with_spin_orbit_eV": 2.26, "least_direct_gap_with_spin_orbit_eV": 2.26, "dimensions_of_bonding": 3, "is_polar": false, "nearest_neighbours_Å": {"Li–Cl": 2.56, "Bi–Cl": 2.71, "Pb–Cl": 2.89}, "neighbours": {"Li": "6 Cl at 2.56 Å [LiCl₆ octahedron]", "Pb": "6 Cl at 2.89 Å [PbCl₆ octahedron]", "Bi": "6 Cl at 2.71 Å [BiCl₆ octahedron, angles 82 to 93°]", "Cl": "1 Li at 2.56 Å, 1 Bi at 2.71 Å and 1 Pb at 2.89 Å"}, "shortest_distances_of_other_pairs_Å": {"Li–Bi": 3.89}, "lowest_mixture_of_other_formulas": [{"formula": "BiCl3", "space_group": "Cmc2_1", "share_of_atoms": 0.444, "formation_energy_eV_per_atom": -1.23, "structure_is_from": "our own calculations"}, {"formula": "PbCl2", "space_group": "Pnma", "share_of_atoms": 0.333, "formation_energy_eV_per_atom": -1.464, "structure_is_from": "the Materials Project"}, {"formula": "LiCl", "space_group": "Fm-3m", "share_of_atoms": 0.222, "formation_energy_eV_per_atom": -2.126, "structure_is_from": "the Materials Project"}], "energy_above_that_mixture_meV_per_atom": 25}, "structure": {"cell": {"a": 6.731, "c": 12.445}, "sites": [["Li", "2c", "1/3", "2/3", 0.25], ["Pb", "2b", 0, 0, 0], ["Bi", "2d", "2/3", "1/3", 0.25], ["Cl", "12i", 0.0174, 0.3645, 0.1298]], "relaxed_in": "r²SCAN+rVV10", "before_relaxation": {"source": "a calculated one from the Alexandria database", "space_group": "P-31c", "cell": {"a": 6.837, "c": 12.719}, "sites": [["Li", "2c", "1/3", "2/3", 0.25], ["Pb", "2b", 0, 0, 0], ["Bi", "2d", "2/3", "1/3", 0.25], ["Cl", "12i", 0.0135, 0.36, 0.1316]]}}, "notes_on_the_results": {"notes": ["Through its 6 Cl, Li shares edges with 3 Bi, and corners with 6 Pb. Through its 6 Cl, Pb shares corners with 6 Li and 6 Bi. Through its 6 Cl, Bi shares edges with 3 Li, and corners with 6 Pb.", "No moments survive from a start with parallel spins.", "The band gap is direct, at Γ."], "on_the_method": {"known_error": "On compounds with a large volume per atom in our tests, it missed measured formation enthalpies by 0.06 eV per atom and volumes by 1.7% on average. Its competing phases and elements may have used any of our builds. Put on one zero, their energies agreed within 0.13 meV per atom in nine of ten, but about one magnetic run in fifty ended in another state."}}, "run_times": {"relaxation_and_ground_state": ["The learned potential PET-MAD, first guess at the structure, which DFT may not use (18 atoms): 13 s on 4 vCPUs (AMD EPYC).", "r²SCAN+rVV10 single point, 2 runs (18 atoms): 20 s (18 k-points) and 22 s (32 k-points, spin-polarised) on 4 vCPUs (Intel Xeon).", "r²SCAN+rVV10 single point (18 atoms, 108 k-points): 13 s on 16 vCPUs (Intel Xeon).", "r²SCAN+rVV10 relaxation (18 atoms, 32 k-points, 5 steps): 11 s on 16 vCPUs (Intel Xeon).", "r²SCAN+rVV10 single point with band energies, 3 runs (18 atoms, 32 k-points): from 7 s (bands at 24 k-points) to 11 s (bands at 12 k-points) on 16 vCPUs (Intel Xeon), summing to 26 s.", "r²SCAN+rVV10+SOC single point with band energies, 2 runs (18 atoms, 18 k-points): 19 s (with a search for the band edges over many further k-points) and 21 s (bands at 9 k-points) on 16 vCPUs (Intel Xeon).", "Together these used 28 vCPU-minutes."]}}